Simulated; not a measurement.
{"formula": "PbCuF6", "space_group": "P-1", "property": "orbital make-up of the electronic states", "method": {"name": "r²SCAN+U (U = 3 eV on Cu), with Löwdin's projections of the states", "program": "our DFT code", "known_error": "In our tests on eleven compounds of Cr to Ni, VASP's U, which acts on other orbitals than our DFT code's, gave the d states 1 to 9 points more of the valence edge, in one made the lowest empty state another band's, and moved the d states' centre up by up to 0.4 eV and the anion's p down by up to 0.6 in the five where those were compared, while another choice of orbitals often changes a share by 10 to 60% of itself."}, "notes": ["Our DFT code projects the states on free atoms' orbitals, made orthogonal by Löwdin's method, and our own script averages over energy, so counts and shares are approximate.", "A shell's centre is the mean energy of the middle 80% of its filled states, over all its element's atoms, and its marks are the means around their 10% and 90% points. Its count includes its share of the bonds, so a formally empty shell has one too.", "What a shell has below the lowest energy that is counted, as in the 2s bands of N, O and F, is left out, so its count can be short.", "Energies are from the valence-band top, and states are counted down to −12 eV, or −17 for Pb 6s. A shell may have gaps between its marks, so its centre is a mean and needn't be a level. Weight in a distant band can pull a mark far out, and the centre too.", "The U lowers the filled states of the shell that it acts on and raises the empty ones, so these figures depend on its size.", "The shares of the highest filled and the lowest empty state are means over any states that are degenerate with them. Those within 0.3 eV can differ, since a flatter band nearby can outweigh that state.", "The rest of the states lies in shells that aren't named, such as most elements' outer s, or in no orbital, as between the atoms. Most metals' empty p shells aren't projected on, so their neighbours' counts and shares take in part of that weight.", "These states are calculated without spin–orbit coupling, which would split Pb 6p.", "The remaining notes are on the crystal's structure and ground state.", "In our tests on five chlorides and bromides, the gap in r²SCAN with a U was up to 1.5 eV too narrow. We have tested no fluoride, whose gap may be several eV too narrow.", "r²SCAN+U can choose the wrong magnetic order, or give one to a crystal that really has none.", "Where Cu is beyond divalent, the gap and the moments can be false: r²SCAN with a U gave both to LaCuO₃, whose films are paramagnetic metals (Wang et al., arXiv:2504.07369, 2025)."], "caution": "The crystal's structure or ground state is in some doubt; see the notes after the results.", "values": {"filled_shells": {"Pb 6s": {"electrons_per_atom": 0.8, "centre_eV": -7.46, "lower_mark_eV": -7.6, "upper_mark_eV": -5.0}, "Pb 6p": {"electrons_per_atom": 0.6, "centre_eV": -4.09, "lower_mark_eV": -5.4, "upper_mark_eV": -2.3}, "Cu 3d": {"electrons_per_atom": 9.0, "centre_eV": -2.79, "lower_mark_eV": -5.1, "upper_mark_eV": -0.8}, "F 2p": {"electrons_per_atom": 5.6, "centre_eV": -2.77, "lower_mark_eV": -5.0, "upper_mark_eV": -1.5}}, "shares_within_0.3_eV_of_the_valence_band_top_percent": {"Cu 3d": 60, "F 2p": 36, "Pb 6s": 1, "the rest": 3}, "shares_within_0.3_eV_of_the_conduction_band_bottom_percent": {"Pb 6s": 42, "F 2p": 34, "Cu 3d": 2, "Pb 6p": 1, "the rest": 21}, "shares_of_the_highest_filled_state_percent": {"Cu 3d": 56, "F 2p": 40, "Pb 6s": 1, "the rest": 3}, "shares_of_the_lowest_empty_state_percent": {"Pb 6s": 42, "F 2p": 32, "Cu 3d": 1, "the rest": 26}}, "structure": {"cell": {"a": 5.073, "b": 5.091, "c": 5.527, "alpha": 63.49, "beta": 89.64, "gamma": 62.33}, "sites": [["Pb", "1a", 0, 0, 0], ["Cu", "1f", 0.5, 0, 0.5], ["F", "2i", 0.0921, 0.513, 0.2428], ["F", "2i", 0.2624, 0.8503, 0.7387], ["F", "2i", 0.3994, 0.8654, 0.2561]], "relaxed_in": "r²SCAN+U (U = 3 eV on Cu)", "starting_structure": "a calculated one from the Materials Project"}, "ground_state": {"method": "r²SCAN+U", "program": "our DFT code", "energy_above_hull_meV_per_atom": 0, "magnetic_order": "antiferromagnetic"}, "notes_on_the_results": {"notes": ["The remaining notes are on the crystal's structure and ground state.", "The electrons with a U may settle in several states, and this is the lowest that a search found in this cell."]}, "run_times": {"this_property": ["Our DFT code, r²SCAN+U single point with density of states (16 atoms, 100 k-points, 880-point k-mesh for the density of states, spin-polarised): 3.3 min on 16 vCPUs (Intel Xeon)."]}}